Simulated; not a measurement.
{"series": "Capture at the levels of Mn_Ga–S_N in wurtzite GaN", "what_changes": "the charge", "about": "These values are gathered from the members' own records, and the series may have further members that aren't given here. A pair of members is compared in the methods that have both. The methods disagree on it if two put it in opposite orders, each by more than any stated margin, and it's otherwise too close to tell if one is within that margin. Signs are counted likewise. A percentage is null where the mean size is within the margin. Agreement between methods doesn't show that they're right.", "quantities": [{"quantity": "the level above the valence band, in eV", "methods_and_checks": ["DFT, in supercells of 120 to 224 sites, with the screened hybrid HSE06, r²SCAN with 1/ε∞ of exact exchange (DD-r²SCAN), the middle-range hybrid HISS and plain r²SCAN. Each has its own band edges and its own curves, along the line between the two charges' minima. A small v is a vacancy. HSE06's levels passed their lab check, missing 55 measured ones, mostly in Si, Ge and GaN, by 0.13 eV on average (10% of the gap), while HISS's and r²SCAN's failed it. HSE06's differences within a host missed by 0.14 eV, nearly their own mean size, its only three in oxides were about 0.4 eV too shallow, and no gate oxide or silicon nitride was checked."], "members": [{"member": "(+2/+1)", "note": "Its own record has further notes.", "HSE06": 0.31, "DD-r²SCAN": 0.47, "HISS": 0.3, "r²SCAN": 0.25}, {"member": "(+1/0)", "note": "Its own record has further notes.", "HSE06": 1.17, "DD-r²SCAN": 1.32, "HISS": 1.23}]}, {"quantity": "the mean of the two charges' relaxation energies, in eV", "methods_and_checks": ["DFT, in supercells of 120 to 224 sites, with the screened hybrid HSE06, r²SCAN with 1/ε∞ of exact exchange (DD-r²SCAN), the middle-range hybrid HISS and plain r²SCAN. Each has its own band edges and its own curves, along the line between the two charges' minima. A small v is a vacancy. These missed their lab check: 20 in HSE06, mostly in GaN, were too large by 0.17 eV on average (53% of their mean), as an offset and not a factor, though changes within a host were good to 28%."], "members": [{"member": "(+2/+1)", "note": "Its own record has further notes.", "HSE06": 0.57, "DD-r²SCAN": 0.56, "HISS": 0.56, "r²SCAN": 0.52}, {"member": "(+1/0)", "note": "Its own record has further notes.", "HSE06": 0.7, "DD-r²SCAN": 0.69, "HISS": 0.77, "r²SCAN": 0.6}], "agreement": {"margin": 0.03, "all methods": {"on_each_member's_sign": {"disagree": 0}, "on_each_pair's_order": {"disagree": 0}}, "DD-r²SCAN against HSE06": {"on_each_member's_sign": {"disagree": 0}, "on_each_pair's_order": {"disagree": 0}, "mean_difference": -0.01, "mean_absolute_difference_as_percent_of_the_mean_size": 1.6, "mean_absolute_difference_in_changes_between_members_as_percent_of_their_mean_size": 0.0}, "HISS against HSE06": {"on_each_member's_sign": {"disagree": 0}, "on_each_pair's_order": {"disagree": 0}, "mean_difference": 0.03, "mean_absolute_difference_as_percent_of_the_mean_size": 6.3, "mean_absolute_difference_in_changes_between_members_as_percent_of_their_mean_size": 61.5}, "r²SCAN against HSE06": {"on_each_member's_sign": {"disagree": 0}, "on_each_pair's_order": {"disagree": 0}, "mean_difference": -0.075, "mean_absolute_difference_as_percent_of_the_mean_size": 11.8, "mean_absolute_difference_in_changes_between_members_as_percent_of_their_mean_size": 38.5}}}, {"quantity": "the classical barrier to capturing an electron, in eV, where the level is in the gap and the curves give one under 2.5", "methods_and_checks": ["DFT, in supercells of 120 to 224 sites, with the screened hybrid HSE06, r²SCAN with 1/ε∞ of exact exchange (DD-r²SCAN), the middle-range hybrid HISS and plain r²SCAN. Each has its own band edges and its own curves, along the line between the two charges' minima. A small v is a vacancy. These missed their lab check: half of 16 in HSE06 were 0.12 to 2.3 eV where the measured activation energy is under 0.09, so a high one doesn't show that the real capture is slow."], "members": [{"member": "(+2/+1)", "note": "Its own record has further notes. HSE06's and r²SCAN's rest on an extended curve."}, {"member": "(+1/0)", "note": "Its own record has further notes."}]}, {"quantity": "the classical barrier to capturing a hole, in eV, where the level is in the gap and the curves give one under 2.5", "methods_and_checks": ["DFT, in supercells of 120 to 224 sites, with the screened hybrid HSE06, r²SCAN with 1/ε∞ of exact exchange (DD-r²SCAN), the middle-range hybrid HISS and plain r²SCAN. Each has its own band edges and its own curves, along the line between the two charges' minima. A small v is a vacancy. These missed their lab check: half of 16 in HSE06 were 0.12 to 2.3 eV where the measured activation energy is under 0.09, so a high one doesn't show that the real capture is slow."], "members": [{"member": "(+2/+1)", "note": "Its own record has further notes.", "HSE06": 0.03, "DD-r²SCAN": 0.0, "HISS": 0.03, "r²SCAN": 0.03}, {"member": "(+1/0)", "note": "Its own record has further notes. HSE06's, DD-r²SCAN's and r²SCAN's rest on an extended curve.", "r²SCAN": 0.07}]}]}